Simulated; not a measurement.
{"formula": "MgCdSe2", "space_group": "R3m", "property": "relaxed structure and formation energy", "method": {"name": "r²SCAN+rVV10", "program": "dft", "known_error": "On compounds with a large volume per atom in our tests, it missed measured formation enthalpies by 0.06 eV per atom and volumes by 1.7% on average. Its competing phases and elements may have used any of our builds. Put on one zero, their energies agreed within 0.13 meV per atom in nine of ten, but about one magnetic run in fifty ended in another state."}, "notes": ["A learned potential took the relaxation's first steps, and DFT finished it. No distortion of lower symmetry was looked for, except any that an order of spins or orbitals brings, so the crystal may be unstable against one.", "The hull is built from a list of measured and predicted phases of these elements, in the same method. Most of those were relaxed by a learned potential and then loosely by DFT, which in a few left the potential's cell as it was.", "A label such as Se1 counts that element's sites, in the structure's order.", "The formation energy is relative to hcp Mg, hcp Cd and trigonal Se.", "The gap in r²SCAN+rVV10 is typically 20 to 30% too narrow, by our tests."], "structure": {"cell": {"a": 4.256, "c": 20.802}, "sites": [["Mg", "3a", 0, 0, 0], ["Cd", "3a", 0, 0, 0.4979], ["Se", "3a", 0, 0, 0.3709], ["Se", "3a", 0, 0, 0.8768]], "relaxed_in": "r²SCAN+rVV10", "before_relaxation": {"source": "a calculated one from the Alexandria database", "space_group": "R3m", "cell": {"a": 4.313, "c": 21.098}, "sites": [["Mg", "3a", 0, 0, 0], ["Cd", "3a", 0, 0, 0.4981], ["Se", "3a", 0, 0, 0.3709], ["Se", "3a", 0, 0, 0.877]]}}, "values": {"formation_energy_eV_per_atom": -1.085, "energy_above_hull_meV_per_atom": 15, "cohesive_energy_eV_per_atom": 3.22, "band_gap_eV": 1.85, "gap_is_direct": true, "least_direct_gap_eV": 1.85, "density_g_per_cm3": 4.5, "volume_Å3_per_atom": 27.2, "magnetic_order": "none", "dimensions_of_bonding": 3, "is_polar": true, "nearest_neighbours_Å": {"Mg–Se": 2.56, "Cd–Se": 2.63}, "neighbours": {"Mg": "4 Se (1 at 2.56 and 3 at 2.58 Å) [MgSe₄ tetrahedron]", "Cd": "4 Se (3 at 2.63 and 1 at 2.64 Å) [CdSe₄ tetrahedron]", "Se1": "3 Mg at 2.58 Å and 1 Cd at 2.64 Å", "Se2": "1 Mg at 2.56 Å and 3 Cd at 2.63 Å"}, "lowest_mixture_of_other_formulas": [{"formula": "CdSe", "space_group": "P6_3mc", "share_of_atoms": 0.5, "formation_energy_eV_per_atom": -0.726, "structure_is_from": "the Materials Project"}, {"formula": "MgSe", "space_group": "Fm-3m", "share_of_atoms": 0.5, "formation_energy_eV_per_atom": -1.473, "structure_is_from": "the Materials Project"}], "energy_above_that_mixture_meV_per_atom": 15}, "notes_on_the_results": {"notes": ["Through its 4 Se, Mg shares corners with 6 Mg (Mg–Se–Mg 111°) and 6 Cd. Through its 4 Se, Cd shares corners with 6 Mg and 6 Cd (Cd–Se–Cd 108°).", "Another structure of this formula, one built by analogy in space group P-4m2, lies 1 meV per atom below the crystal, which counts as a tie, and has nearly the same volume.", "No moments survive from a start with parallel spins.", "The band gap is direct, at Γ."]}, "run_times": {"relaxation_and_ground_state": ["The learned potential PET-MAD, first guess at the structure, which DFT may not use (4 atoms): 14 s on 4 vCPUs (AMD EPYC).", "r²SCAN+rVV10 single point, 2 runs (4 atoms): 6 s (392 k-points) and 8 s (108 k-points, spin-polarised) on 4 vCPUs (AMD EPYC).", "r²SCAN+rVV10 relaxation (4 atoms, 108 k-points, 5 steps): 10 s on 4 vCPUs (AMD EPYC).", "r²SCAN+rVV10 single point with band energies, 2 runs (4 atoms, 108 k-points): 5 s (bands at 3 k-points) and 8 s (bands at 68 k-points) on 4 vCPUs (AMD EPYC).", "Together these used 3.4 vCPU-minutes."]}}